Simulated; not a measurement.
{"series": "Core levels after adsorption of SiH2I2 on hydroxylated crystalline oxides", "what_changes": "the oxide", "about": "These values are gathered from the members' own records, and the series may have further members that aren't given here. A pair of members is compared in the methods that have both. The methods disagree on it if two put it in opposite orders, each by more than any stated margin, and it's otherwise too close to tell if one is within that margin. Signs are counted likewise. A percentage is null where the mean size is within the margin. Agreement between methods doesn't show that they're right.", "quantities": [{"quantity": "Si 2p3/2 binding energy from the clean face's vacuum level, in eV", "methods_and_checks": ["Plane-wave PAW DFT in VASP 6.6.1, as the difference of total energies with and without a core hole, corrected on a surface for the hole's periodic images. Each functional takes the same structure, which r²SCAN+rVV10 in our DFT code relaxed, mostly from a learned potential's proposal. Each element's binding energies are tied to one measured line, so the functionals' agreement on their size shows little, and it's their changes between members that test them. The runs have a frozen core, and on our test molecules r²SCAN's 2p shifts of Al, Si, P and S were on average 6 to 7% larger than all-electron PySCF's, by up to 0.6 eV, and some metals' were off by as large a share or more. A small shift whose initial- and final-state parts nearly cancel can be off by a larger one. A member with unlike atoms of an element gives the sort that its note names. Unless the quantity names an element, that atom can be of another element from one member to the next, as the one that binds comes first. Outside metals each face has its own zero, its vacuum level, so a change of binding energy between faces includes that of their potentials, and spectra wouldn't show it as it stands. Members can differ in their site and coverage, and their own records have the known errors."], "members": [{"member": "hydroxylated α-Al₂O₃(0001), with 15.3 bridging OH per nm²", "note": "2p3/2 of Si in SiH2I2, bonded to 2 H and 2 I, and to O of the surface; its sort is unchecked against measurements", "r²SCAN": 105.9, "HSE06": 106.0, "PBEsol": 105.78}, {"member": "hydroxylated wurtzite ZnO(0001), with 5.6 bridging OH per nm²", "note": "2p3/2 of Si in SiH2I2, bonded to 2 H and 2 I, and to O of the surface; its own record has a doubt; its sort is unchecked against measurements", "r²SCAN": 104.73, "HSE06": 104.82, "PBEsol": 104.63}, {"member": "hydroxylated monoclinic ZrO₂(-111), with 4.5 bridging OH per nm²", "note": "2p3/2 of Si in SiH2I2, bonded to 2 H and 2 I, and to 2 O of the surface; its sort is unchecked against measurements", "r²SCAN": 105.97, "HSE06": 106.1, "PBEsol": 105.87}], "agreement": {"margin": 0.1, "all methods": {"on_each_member's_sign": {"agree": 3, "disagree": 0}, "on_each_pair's_order": {"agree": 2, "disagree": 0, "too_close_to_tell": 1}}, "HSE06 against r²SCAN": {"on_each_member's_sign": {"agree": 3, "disagree": 0}, "on_each_pair's_order": {"agree": 2, "disagree": 0, "too_close_to_tell": 1}, "mean_difference": 0.107, "mean_absolute_difference_as_percent_of_the_mean_size": 0.1, "mean_absolute_difference_in_changes_between_members_as_percent_of_their_mean_size": 3.2}, "PBEsol against r²SCAN": {"on_each_member's_sign": {"agree": 3, "disagree": 0}, "on_each_pair's_order": {"agree": 2, "disagree": 0, "too_close_to_tell": 1}, "mean_difference": -0.107, "mean_absolute_difference_as_percent_of_the_mean_size": 0.1, "mean_absolute_difference_in_changes_between_members_as_percent_of_their_mean_size": 1.6}}}, {"quantity": "shift from free SiH2I2's Si bonded to 2 H and 2 I, in eV", "methods_and_checks": ["Plane-wave PAW DFT in VASP 6.6.1, as the difference of total energies with and without a core hole, corrected on a surface for the hole's periodic images. Each functional takes the same structure, which r²SCAN+rVV10 in our DFT code relaxed, mostly from a learned potential's proposal. Each element's binding energies are tied to one measured line, so the functionals' agreement on their size shows little, and it's their changes between members that test them. The runs have a frozen core, and on our test molecules r²SCAN's 2p shifts of Al, Si, P and S were on average 6 to 7% larger than all-electron PySCF's, by up to 0.6 eV, and some metals' were off by as large a share or more. A small shift whose initial- and final-state parts nearly cancel can be off by a larger one. A member with unlike atoms of an element gives the sort that its note names. Unless the quantity names an element, that atom can be of another element from one member to the next, as the one that binds comes first. Outside metals each face has its own zero, its vacuum level, so a change of binding energy between faces includes that of their potentials, and spectra wouldn't show it as it stands. Members can differ in their site and coverage, and their own records have the known errors."], "members": [{"member": "hydroxylated α-Al₂O₃(0001), with 15.3 bridging OH per nm²", "note": "2p3/2 of Si in SiH2I2, bonded to 2 H and 2 I, and to O of the surface; counted from free SiH2I2's Si bonded to 2 H and 2 I; its sort is unchecked against measurements", "r²SCAN": -2.13, "HSE06": -2.08, "PBEsol": -2.18}, {"member": "hydroxylated wurtzite ZnO(0001), with 5.6 bridging OH per nm²", "note": "2p3/2 of Si in SiH2I2, bonded to 2 H and 2 I, and to O of the surface; counted from free SiH2I2's Si bonded to 2 H and 2 I; its own record has a doubt; its sort is unchecked against measurements", "r²SCAN": -3.3, "HSE06": -3.25, "PBEsol": -3.34}, {"member": "hydroxylated monoclinic ZrO₂(-111), with 4.5 bridging OH per nm²", "note": "2p3/2 of Si in SiH2I2, bonded to 2 H and 2 I, and to 2 O of the surface; counted from free SiH2I2's Si bonded to 2 H and 2 I; its sort is unchecked against measurements", "r²SCAN": -2.05, "HSE06": -1.97, "PBEsol": -2.1}], "agreement": {"margin": 0.1, "all methods": {"on_each_member's_sign": {"agree": 3, "disagree": 0}, "on_each_pair's_order": {"agree": 2, "disagree": 0, "too_close_to_tell": 1}}, "HSE06 against r²SCAN": {"on_each_member's_sign": {"agree": 3, "disagree": 0}, "on_each_pair's_order": {"agree": 2, "disagree": 0, "too_close_to_tell": 1}, "mean_difference": 0.06, "mean_absolute_difference_as_percent_of_the_mean_size": 2.4, "mean_absolute_difference_in_changes_between_members_as_percent_of_their_mean_size": 2.4}, "PBEsol against r²SCAN": {"on_each_member's_sign": {"agree": 3, "disagree": 0}, "on_each_pair's_order": {"agree": 2, "disagree": 0, "too_close_to_tell": 1}, "mean_difference": -0.0467, "mean_absolute_difference_as_percent_of_the_mean_size": 1.9, "mean_absolute_difference_in_changes_between_members_as_percent_of_their_mean_size": 0.8}}}, {"quantity": "I 3d5/2 binding energy from the clean face's vacuum level, in eV", "methods_and_checks": ["Plane-wave PAW DFT in VASP 6.6.1, as the difference of total energies with and without a core hole, corrected on a surface for the hole's periodic images. Each functional takes the same structure, which r²SCAN+rVV10 in our DFT code relaxed, mostly from a learned potential's proposal. Each element's binding energies are tied to one measured line, so the functionals' agreement on their size shows little, and it's their changes between members that test them. The runs have a frozen core, and on our test molecules r²SCAN's 2p shifts of Al, Si, P and S were on average 6 to 7% larger than all-electron PySCF's, by up to 0.6 eV, and some metals' were off by as large a share or more. A small shift whose initial- and final-state parts nearly cancel can be off by a larger one. A member with unlike atoms of an element gives the sort that its note names. Unless the quantity names an element, that atom can be of another element from one member to the next, as the one that binds comes first. Outside metals each face has its own zero, its vacuum level, so a change of binding energy between faces includes that of their potentials, and spectra wouldn't show it as it stands. Members can differ in their site and coverage, and their own records have the known errors."], "members": [{"member": "hydroxylated α-Al₂O₃(0001), with 15.3 bridging OH per nm²", "note": "3d5/2 of I in SiH2I2, bonded to Si; its sort is unchecked against measurements", "r²SCAN": 623.28, "HSE06": 623.24, "PBEsol": 623.36}, {"member": "hydroxylated wurtzite ZnO(0001), with 5.6 bridging OH per nm²", "note": "3d5/2 of I in SiH2I2, bonded to Si; the mean of 1 at 621.81 and 1 at 623.31 in r²SCAN; its own record has a doubt; its sort is unchecked against measurements", "r²SCAN": 622.56, "HSE06": 622.54, "PBEsol": 622.63}, {"member": "hydroxylated monoclinic ZrO₂(-111), with 4.5 bridging OH per nm²", "note": "3d5/2 of I in SiH2I2, bonded to Si, and to Zr of the surface; its sort is unchecked against measurements", "r²SCAN": 623.59, "HSE06": 623.6, "PBEsol": 623.71}], "agreement": {"margin": 0.1, "all methods": {"on_each_member's_sign": {"agree": 3, "disagree": 0}, "on_each_pair's_order": {"agree": 3, "disagree": 0}}, "HSE06 against r²SCAN": {"on_each_member's_sign": {"agree": 3, "disagree": 0}, "on_each_pair's_order": {"agree": 3, "disagree": 0}, "mean_difference": -0.0167, "mean_absolute_difference_as_percent_of_the_mean_size": 0.0, "mean_absolute_difference_in_changes_between_members_as_percent_of_their_mean_size": 4.9}, "PBEsol against r²SCAN": {"on_each_member's_sign": {"agree": 3, "disagree": 0}, "on_each_pair's_order": {"agree": 3, "disagree": 0}, "mean_difference": 0.09, "mean_absolute_difference_as_percent_of_the_mean_size": 0.0, "mean_absolute_difference_in_changes_between_members_as_percent_of_their_mean_size": 4.9}}}, {"quantity": "shift from free SiH2I2's I bonded to Si, in eV", "methods_and_checks": ["Plane-wave PAW DFT in VASP 6.6.1, as the difference of total energies with and without a core hole, corrected on a surface for the hole's periodic images. Each functional takes the same structure, which r²SCAN+rVV10 in our DFT code relaxed, mostly from a learned potential's proposal. Each element's binding energies are tied to one measured line, so the functionals' agreement on their size shows little, and it's their changes between members that test them. The runs have a frozen core, and on our test molecules r²SCAN's 2p shifts of Al, Si, P and S were on average 6 to 7% larger than all-electron PySCF's, by up to 0.6 eV, and some metals' were off by as large a share or more. A small shift whose initial- and final-state parts nearly cancel can be off by a larger one. A member with unlike atoms of an element gives the sort that its note names. Unless the quantity names an element, that atom can be of another element from one member to the next, as the one that binds comes first. Outside metals each face has its own zero, its vacuum level, so a change of binding energy between faces includes that of their potentials, and spectra wouldn't show it as it stands. Members can differ in their site and coverage, and their own records have the known errors."], "members": [{"member": "hydroxylated α-Al₂O₃(0001), with 15.3 bridging OH per nm²", "note": "3d5/2 of I in SiH2I2, bonded to Si; counted from free SiH2I2's I bonded to Si; its sort is unchecked against measurements", "r²SCAN": -3.36, "HSE06": -3.4, "PBEsol": -3.29}, {"member": "hydroxylated wurtzite ZnO(0001), with 5.6 bridging OH per nm²", "note": "3d5/2 of I in SiH2I2, bonded to Si; the mean of 1 at -4.83 and 1 at -3.33 in r²SCAN; counted from free SiH2I2's I bonded to Si; its own record has a doubt; its sort is unchecked against measurements", "r²SCAN": -4.08, "HSE06": -4.1, "PBEsol": -4.02}, {"member": "hydroxylated monoclinic ZrO₂(-111), with 4.5 bridging OH per nm²", "note": "3d5/2 of I in SiH2I2, bonded to Si, and to Zr of the surface; counted from free SiH2I2's I bonded to Si; its sort is unchecked against measurements", "r²SCAN": -3.04, "HSE06": -3.04, "PBEsol": -2.94}], "agreement": {"margin": 0.1, "all methods": {"on_each_member's_sign": {"agree": 3, "disagree": 0}, "on_each_pair's_order": {"agree": 3, "disagree": 0}}, "HSE06 against r²SCAN": {"on_each_member's_sign": {"agree": 3, "disagree": 0}, "on_each_pair's_order": {"agree": 3, "disagree": 0}, "mean_difference": -0.02, "mean_absolute_difference_as_percent_of_the_mean_size": 0.6, "mean_absolute_difference_in_changes_between_members_as_percent_of_their_mean_size": 3.8}, "PBEsol against r²SCAN": {"on_each_member's_sign": {"agree": 3, "disagree": 0}, "on_each_pair's_order": {"agree": 3, "disagree": 0}, "mean_difference": 0.0767, "mean_absolute_difference_as_percent_of_the_mean_size": 2.2, "mean_absolute_difference_in_changes_between_members_as_percent_of_their_mean_size": 3.8}}}, {"quantity": "shift from the substrate's own line, of a surface atom that the species has changed, in eV", "methods_and_checks": ["Plane-wave PAW DFT in VASP 6.6.1, as the difference of total energies with and without a core hole, corrected on a surface for the hole's periodic images. Each functional takes the same structure, which r²SCAN+rVV10 in our DFT code relaxed, mostly from a learned potential's proposal. Each element's binding energies are tied to one measured line, so the functionals' agreement on their size shows little, and it's their changes between members that test them. The runs have a frozen core, and on our test molecules r²SCAN's 2p shifts of Al, Si, P and S were on average 6 to 7% larger than all-electron PySCF's, by up to 0.6 eV, and some metals' were off by as large a share or more. A small shift whose initial- and final-state parts nearly cancel can be off by a larger one. A member with unlike atoms of an element gives the sort that its note names. Unless the quantity names an element, that atom can be of another element from one member to the next, as the one that binds comes first. Outside metals each face has its own zero, its vacuum level, so a change of binding energy between faces includes that of their potentials, and spectra wouldn't show it as it stands. Members can differ in their site and coverage, and their own records have the known errors."], "members": [{"member": "hydroxylated α-Al₂O₃(0001), with 15.3 bridging OH per nm²", "note": "1s of surface O bonded to H and Al, and to Si of the species; its sort is unchecked against measurements", "r²SCAN": 2.65, "HSE06": 2.66, "PBEsol": 2.47}, {"member": "hydroxylated wurtzite ZnO(0001), with 5.6 bridging OH per nm²", "note": "1s of surface O bonded to H and Zn, and to Si of the species; its own record has a doubt; its sort is unchecked against measurements. Its polar slab has a field that, by a PBEsol test of one ending, lowers the top's lines against the substrate's own by roughly 0.2 eV, which can be most of a shift.", "r²SCAN": 1.55, "HSE06": 1.64, "PBEsol": 1.32}, {"member": "hydroxylated monoclinic ZrO₂(-111), with 4.5 bridging OH per nm²", "note": "3d5/2 of surface Zr bonded to 6 O, and to I of the species; its sort is unchecked against measurements", "r²SCAN": 0.06, "HSE06": 0.06, "PBEsol": 0.06}], "agreement": {"margin": 0.1, "all methods": {"on_each_member's_sign": {"agree": 2, "disagree": 0, "too_close_to_tell": 1}, "on_each_pair's_order": {"agree": 3, "disagree": 0}}, "HSE06 against r²SCAN": {"on_each_member's_sign": {"agree": 2, "disagree": 0, "too_close_to_tell": 1}, "on_each_pair's_order": {"agree": 3, "disagree": 0}, "mean_difference": 0.0333, "mean_absolute_difference_as_percent_of_the_mean_size": 2.3, "mean_absolute_difference_in_changes_between_members_as_percent_of_their_mean_size": 3.5}, "PBEsol against r²SCAN": {"on_each_member's_sign": {"agree": 2, "disagree": 0, "too_close_to_tell": 1}, "on_each_pair's_order": {"agree": 3, "disagree": 0}, "mean_difference": -0.137, "mean_absolute_difference_as_percent_of_the_mean_size": 9.6, "mean_absolute_difference_in_changes_between_members_as_percent_of_their_mean_size": 8.9}}}]}